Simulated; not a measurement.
{"formula": "Ca4Rh2CuZn", "space_group": "P-6m2", "property": "relaxed structure and formation energy", "method": {"name": "r²SCAN+rVV10", "program": "dft", "known_error": "On layered crystals in our tests, it missed measured formation enthalpies by 0.08 eV per atom and volumes by 1.9% on average. Its competing phases and elements may have used any of our builds. Put on one zero, their energies agreed within 0.13 meV per atom in nine of ten, but about one magnetic run in fifty ended in another state."}, "notes": ["A learned potential took the relaxation's first steps, and DFT finished it. No distortion of lower symmetry was looked for, except any that an order of spins or orbitals brings, so the crystal may be unstable against one.", "The hull is built from a list of measured and predicted phases of these elements, in the same method. Most of those were relaxed by a learned potential and then loosely by DFT, which in a few left the potential's cell as it was.", "In our tests the cohesive energies of 22 transition metals missed by 0.4 eV per atom on average, and a compound carries its elements' errors in proportion.", "The states at the Fermi level are averaged over about 0.1 eV.", "A label such as Ca1 counts that element's sites, in the structure's order.", "The formation energy is relative to fcc Ca, fcc Rh, fcc Cu and hcp Zn.", "Our list of phases has no other structure of this formula, so none was compared."], "values": {"formation_energy_eV_per_atom": -0.268, "energy_above_hull_meV_per_atom": 74, "cohesive_energy_eV_per_atom": 3.56, "band_gap_eV": 0.0, "states_at_fermi_level_per_eV_per_atom": 0.66, "unenhanced_sommerfeld_coefficient_mJ_per_K2_per_mol_of_atoms": 1.56, "density_g_per_cm3": 3.76, "volume_Å3_per_atom": 27.32, "magnetic_order": "none", "dimensions_of_bonding": 2, "is_polar": false, "nearest_neighbours_Å": {"Rh–Cu": 2.42, "Rh–Zn": 2.42, "Ca–Rh": 3.01}, "neighbours": {"Ca1": "3 Rh at 3.06 Å and 3 Zn at 3.06 Å", "Ca2": "3 Rh at 3.01 Å and 3 Cu at 3.01 Å", "Rh1": "3 Cu at 2.42 Å and 6 Ca at 3.01 Å", "Rh2": "3 Zn at 2.42 Å and 6 Ca at 3.06 Å", "Cu": "3 Rh at 2.42 Å and 6 Ca at 3.01 Å", "Zn": "3 Rh at 2.42 Å and 6 Ca at 3.06 Å"}, "shortest_distances_of_other_pairs_Å": {"Ca–Ca": 3.59}, "lowest_mixture_of_other_formulas": [{"formula": "Ca3Rh", "space_group": "Pnma", "share_of_atoms": 0.333, "formation_energy_eV_per_atom": -0.278, "structure_is_by_analogy": true}, {"formula": "Ca2RhCu3", "space_group": "R-3m", "share_of_atoms": 0.25, "formation_energy_eV_per_atom": -0.245, "structure_is_from": "Alexandria"}, {"formula": "CaRhZn", "space_group": "Imma", "share_of_atoms": 0.25, "formation_energy_eV_per_atom": -0.495, "structure_is_from": "Alexandria"}, {"formula": "Ca2RhZn", "space_group": "P2_1/m", "share_of_atoms": 0.167, "formation_energy_eV_per_atom": -0.387, "structure_is_from": "Alexandria"}], "energy_above_that_mixture_meV_per_atom": 74}, "structure": {"cell": {"a": 4.19, "c": 14.372}, "sites": [["Ca", "2g", 0, 0, 0.3701], ["Ca", "2h", "1/3", "2/3", 0.125], ["Rh", "1e", "2/3", "1/3", 0], ["Rh", "1f", "2/3", "1/3", 0.5], ["Cu", "1a", 0, 0, 0], ["Zn", "1d", "1/3", "2/3", 0.5]], "relaxed_in": "r²SCAN+rVV10", "before_relaxation": {"source": "a calculated one from the Open Quantum Materials Database", "space_group": "P-6m2", "cell": {"a": 4.265, "c": 14.231}, "sites": [["Ca", "2g", 0, 0, 0.3707], ["Ca", "2h", "1/3", "2/3", 0.1248], ["Rh", "1e", "2/3", "1/3", 0], ["Rh", "1f", "2/3", "1/3", 0.5], ["Cu", "1a", 0, 0, 0], ["Zn", "1d", "1/3", "2/3", 0.5]]}}, "notes_on_the_results": {"notes": ["The strongest bonds, judged by their lengths, form layers, and the shortest contact between those is Ca–Ca at 4.27 Å.", "No lower state came from starting with parallel or opposed spins."]}, "run_times": {"relaxation_and_ground_state": ["The learned potential PET-MAD, first guess at the structure, which DFT may not use (8 atoms): 14 s on 4 vCPUs (AMD EPYC).", "r²SCAN+rVV10 single point, 8 runs (8 atoms): from 9 s (243 k-points, light settings) to 31 s (72 k-points, spin-polarised) on 4 vCPUs (Intel Xeon), summing to 2.9 min.", "r²SCAN+rVV10 single point, 3 runs (spin-polarised, light settings): from 20 s (16 atoms, 150 k-points) to 1.7 min (32 atoms, 108 k-points) on 16 vCPUs, summing to 2.7 min.", "r²SCAN+rVV10 relaxation, 2 runs (8 atoms, 5 steps): 10 s (243 k-points) and 13 s (576 k-points) on 16 vCPUs (AMD EPYC).", "r²SCAN+rVV10 single point with band energies (8 atoms, 300 k-points, bands at 108 k-points): 11 s on 16 vCPUs (AMD EPYC).", "Together these used 65 vCPU-minutes."]}}